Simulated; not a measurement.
{"formula": "ZrCr2", "space_group": "I4_1/amd", "property": "the elastic constants, and the bulk, shear and Young's moduli, in a hybrid", "method": {"name": "small strains in a hybrid, starting from the crystal as relaxed in B3LYP", "program": "dft", "run_in": "B3LYP", "in_general": "The crystal is strained slightly along each independent direction, in the hybrid that relaxed it and its own magnetic order. Each cell's atoms are relaxed on a coarse k-mesh, and r²SCAN's change of stress on a fine one corrects for that, except in a magnetic or correlated insulator, or where a strain nearly closes r²SCAN's gap. The moduli are Hill's means at 0 K. The DFT code relaxes the crystal and each strained cell's atoms, and gives the stresses. Our own scripts combine them and fit the constants.", "caveats": ["Those differ slightly, which adds to the error of any difference between the runs, and can by itself fail a check."]}, "caution": "Some of these results are doubtful; see the notes after them.", "structure": {"origin_choice": 2, "cell": {"a": 5.537, "c": 7.064}, "sites": [["Zr", "4a", 0, 0.75, 0.125], ["Cr", "8d", 0, 0, 0.5]], "relaxed_in": "B3LYP", "starting_structure": "a measured one from the Crystallography Open Database"}, "values": {"bulk_modulus_in_GPa": 84, "shear_modulus_in_GPa": 39, "Young's_modulus_in_GPa": 102}, "notes_on_the_results": {"notes": ["The DFT code strained the relaxed crystal in B3LYP. Its largest moment is 3.25 μB. Its stresses are corrected for a coarse k-mesh by runs of r²SCAN. r²SCAN has next to no gap there, so that correction is rough. With unscreened exchange a metal's shear constants may be further off. HSE06 is poor for d metals. In a magnetic alloy or element, B3LYP has several states of the d orbitals, and one of lower symmetry may lie below this one. In our tests in HSE06 one did in four of eight such metals, by 0.04 to 0.21 eV per atom.", "Elastic constants in GPa (atoms relaxed under strains of about 2%, x along a and y in the plane of a and b, averaged over magnetic domains): C₁₁ = 176, C₁₂ = 44.8, C₁₃ = 41.6, C₃₃ = 151, C₄₄ = 26.4, C₆₆ = 34.0.", "A polycrystal, by Hill's mean: bulk modulus 84.1 GPa, shear modulus 39.4 GPa, Young's modulus 102 GPa, Poisson's ratio 0.30.", "With 216 k-points on the coarse mesh in place of 125, the bulk and shear moduli are 83.8 and 42.5 GPa, and single strains' stiffnesses move by up to 10%.", "Held at the hybrid's lattice and not its own, and with its atoms relaxed, r²SCAN gives a bulk modulus of 65.1 GPa and a shear modulus of 46.1 GPa."], "on_the_method": {"caveats": ["The DFT code strained the relaxed crystal in B3LYP. Its largest moment is 3.25 μB. Its stresses are corrected for a coarse k-mesh by runs of r²SCAN.", "With 216 k-points on the coarse mesh in place of 125, the bulk and shear moduli are 83.8 and 42.5 GPa, and single strains' stiffnesses move by up to 10%.", "r²SCAN has next to no gap there, so that correction is rough. With unscreened exchange a metal's shear constants may be further off. HSE06 is poor for d metals. In a magnetic alloy or element, B3LYP has several states of the d orbitals, and one of lower symmetry may lie below this one. In our tests in HSE06 one did in four of eight such metals, by 0.04 to 0.21 eV per atom."]}}, "run_times": {"this_calculation": ["r²SCAN relaxation in a fixed cell for the elastic constants, 7 runs (6 atoms, 13×13×13 k-mesh, spin-polarised, 3 steps): 84 s to 2.5 min each on 16 vCPUs, summing to 14 min.", "B3LYP relaxation in a fixed cell for the elastic constants, 7 runs (6 atoms, 5×5×5 k-mesh, spin-polarised): from 3.8 min (3 steps) to 10 min (4 steps) on 16 vCPUs, summing to 49 min.", "r²SCAN single point for the elastic constants, 13 runs (6 atoms, spin-polarised): from 9 s (5×5×5 k-mesh) to 17 s (6×6×6 k-mesh) on 4 vCPUs (Intel Xeon), summing to 2.8 min.", "r²SCAN single point for the elastic constants, 7 runs (6 atoms, 13×13×13 k-mesh, spin-polarised): 37 s to 2.3 min each on 16 vCPUs, summing to 9.6 min.", "B3LYP single point for the elastic constants, 6 runs (6 atoms, 6×6×6 k-mesh, spin-polarised): 3.3 to 8.9 min each on 16 vCPUs, summing to 33 min.", "Together these used 28 vCPU-hours."]}}